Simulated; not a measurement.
{"reaction": "[Y(NO₃)(H₂O)₇]²⁺ ⇌ [Y(NO₃)(OH)(H₂O)₅]⁺ + H₂O + H⁺", "what": "Loss of a proton from Y(III) with 1 × nitrate, at a net charge of +2", "ligand": {"name": "nitrate", "as_a_neutral_molecule": "HNO₃", "SMILES_without_its_movable_protons,_and_with_its_donors_numbered": "[O-:1][N+]([O-:2])=[O:3]"}, "about": "An equilibrium in water at 25 °C and infinite dilution, of the sort that decides what wet etches, cleans and polishes dissolve and keep in solution. A complex here has one central atom, and is given in its lowest form found, with whatever number of bound waters that has. Ions and ligands are crossed to fill series, so many of these species would really precipitate, polymerise or react further, or form too slowly to be seen, and none of that is considered.", "series": ["Loss of a proton from M(III) with 1 × nitrate, at a net charge of +2", "Loss of a proton from Y(III) with 1 × L, at a net charge of +2", "Loss of a proton from Y(III) with n × nitrate, at a net charge of +3 − n", "Loss of a proton from Y(III) with 1 × nitrate, at a net charge of q"], "method": {"solvent": "There are two models of the water, both inside a continuum. The fuller one gives each solute 12 explicit outer waters, beyond any that are bound to its centre. The other has no outer waters. The continuum has no hydrogen bonds, and hydrates small or highly charged ions too weakly, so without outer waters a reaction that neutralises charge is often too favourable by many powers of ten.", "structures": "The learned potential OrbMol-v2, with a cheap continuum and corrections from DFT, searched the number of bound waters, the donors, the protons' places, the shape and the conformation. The lowest forms were then relaxed in B3LYP-D4 by PySCF, in C-PCM water with SMD's radii, with def2-SVP on H to F, def2-TZVP on heavier atoms (less the main groups' f functions), and diffuse functions on N, chalcogens and halogens. They were ranked by their free energy in ωB97M-V, the main method, less 8 kJ/mol for each bound water, which is our estimate of its gain from outer waters. The lowest was given outer waters, as were any close second and any likely form with one or two more bound waters, which may last only among outer ones. The lowest of those was then taken, by that method and the potential's vibrations, or by DFT's own where those were in doubt. It's used in every method. The model with no outer waters uses the form from which that cluster was begun, which needn't be its own lowest. Except under its clusters, a species is described below as it is with no outer waters.", "outer_waters": "The learned potential searched about 250 arrangements of the outer waters on that form, and B3LYP-D4 relaxed the whole of the likeliest cluster in which the solute keeps its protons and ligands. Its vibrations are from one-sided differences of DFT's forces, less the potential's estimate of their anharmonic error. A solute X has the chemical potential of X(H₂O)₁₂, less that of (H₂O)₁₂ at a twelfth of the liquid's concentration. One minimum so stands for the liquid's many arrangements. Bound waters may come off as it relaxes, which leaves more than 12 outer ones, and those further ones are subtracted at water's own chemical potential. The solute's conformation isn't searched again among the waters, so it may keep an inner hydrogen bond that they would really open. A free ligand, or an ion with only water's ligands, usually has the mean of two or three independent searches. Any CCSD(T) value with outer waters is ωB97M-V's, plus what CCSD(T) changes in the reaction without them, in which each proton is for this counted as H₃O⁺ less H₂O. There is none if a species has another form among the waters.", "free_energies": "All methods share the terms for nuclear motion: a rigid rotor with B3LYP-D4's unscaled harmonic vibrations, from differences of its forces, with Grimme's free-rotor entropy for modes under about 100 cm⁻¹. Small imaginary wavenumbers, which waters' nearly free turns often give, count as real. The terms include the spin's multiplicity and the symmetry number, which for a complex and its clusters is that of its donors on the nearest ideal polyhedron, halved if it's chiral and its ligand isn't. A linear complex has the whole molecule's, if that is larger. Other forms, conformers and orbital degeneracy aren't counted. Solutes are at 1 mol/L, and water is the pure liquid.", "energies": "Final energies are single points by PySCF, in the def2-TZVPD basis with density fitting, in SMD's continuum of water at 25 °C, with SMD18's radii for Br and I and at least 2 Å for each metal. Elements past Kr have def2's scalar-relativistic core potentials, and there is no other relativity, no spin–orbit coupling and no counterpoise correction. The second continuum is C-PCM, with 1.2 times the van der Waals radii (1.32 Å for H, and at least 2.4 Å for metals) and no surface tensions. The values in a vacuum are on the same structures. There most ions with two or more negative charges don't bind their last electrons, which only the basis holds in. CCSD(T) is a composite estimate of its basis limit in a vacuum, with ωB97M-V's solvation energy added: Hartree–Fock in quadruple zeta, MP2's correlation extrapolated from triple and quadruple zeta (both by PySCF), and Psi4's DLPNO-CCSD(T) less its local MP2 in triple zeta, with its normal cut-offs, but for a tight one on pairs and looser ones on triples. The bases are jun-cc-pV(n+d)Z for H, B to F and Al to Cl, cc-pwCVnZ for the d block, and aug-cc-pwCVnZ less its highest diffuse shell for the heavier p block, with core potentials from Cu on. The d block's outer cores and the heavier p block's d shells are correlated, and other cores are frozen. On 14 small reactions of ours, the local approximation was 0.014 eV (0.6% of their mean size) from canonical CCSD(T) on average, and at most 0.04 eV (3%), and bound every complex a little too weakly.", "water": "With outer waters, a water molecule's chemical potential is the step from (H₂O)₁₂ to (H₂O)₁₃, by the means of about 16 searches of each. Without them, it's that of one molecule in the continuum, at 55.34 mol/L.", "protons": "With outer waters, the proton's chemical potential is calculated, as the step from (H₂O)₁₂ to H⁺(H₂O)₁₂. Without them it isn't calculated: its hydration free energy is −1112.5 kJ/mol, which Tissandier and colleagues derived from measurements (as given by Kelly, Cramer and Truhlar, J. Phys. Chem. B 111, 408).", "properties": "Charges, spins and Wiberg's bond orders are of ωB97M-V's orbitals in SMD, in intrinsic atomic orbitals that are built on the free atoms' Hartree–Fock orbitals. The frontier levels are that calculation's too, where the lowest empty one is often a diffuse state, and the dipole is about the centre of mass.", "tests": "Of 464 species that were searched again with twice the starts, 13 came out over 14 kJ/mol lower with outer waters, which is 2.5 powers of ten in a constant, and 13 as much higher. The largest fall was 25 kJ/mol. Of 925 searches of outer waters on ions that had several, 1 ended over 25 kJ/mol above their middle one, or the lower of two. Such a stray is left out, but wouldn't be noticed in a complex with a ligand, which nearly always has only one. In 189 reactions with no outer waters, ωB97M-V/def2-QZVPPD was 2.9 kJ/mol from the main method on average (4.2% of their free energies' mean size). In 189 reactions with no outer waters, ωB97M-V by Psi4 was 0.9 kJ/mol from the main method on average (1.3% of their free energies' mean size).", "runs": "The runs below include those on rival forms, whose warnings needn't apply to the forms that are used."}, "results": [{"model": "with 12 outer waters", "equation": "[Y(NO₃)(H₂O)₇]²⁺ ⇌ [Y(NO₃)(OH)(H₂O)₅]⁺ + H₂O + H⁺", "known_error": "Against 183 pKa values of complexes and oxoacids that were measured, or follow from measured constants, ωB97M-V's values with 12 outer waters were 1.6 powers of ten off on average (26% of their mean size), with a mean error of −0.3. The other methods' average misses were: PBE0-D3(BJ) 2.2, r²SCAN-D4 2.6, CCSD(T) 2.1 (on 81). Between like-charged cases that differ only in the ion or the ligand, the 1548 changes were off by 55% of their measured mean size, and 90% of the 1221 of a power of ten or more had the right sign. Within one oxidation state, the 563 changes were off by 80% of their measured mean size, and 85% of the 362 of a power of ten or more had the right sign. The check of ωB97M-V, whose marks were 2 powers of ten, 50% and 85%, was missed. For the 27 with this case's charges, the mean error was −0.4, with a standard deviation of 1.6. Too few have this ion or this ligand to give an error for those.", "scatter": "Independent searches of one solute's outer waters scatter by about 6 kJ/mol, which here is a standard deviation of about 1.4 in the value.", "pKa": {"ωB97M-V": 8.3, "PBE0-D3(BJ)": 4.8, "r²SCAN-D4": 5.3}, "agreement": "The 3 methods agree in sign, and span 3.5, or 42% of ωB97M-V's value. They share the structures and the model of the water, whose errors aren't in that spread."}, {"model": "with no outer waters", "equation": "[Y(NO₃)(H₂O)₇]²⁺ ⇌ [Y(NO₃)(OH)(H₂O)₅]⁺ + H₂O + H⁺", "known_error": "Against 184 pKa values of complexes and oxoacids that were measured, or follow from measured constants, ωB97M-V's values with no outer waters were 3.7 powers of ten off on average (61% of their mean size), with a mean error of −1.6. The other methods' average misses were: PBE0-D3(BJ) 3.7, r²SCAN-D4 3.6, LC-ωPBE-D3(BJ) 3.8, CCSD(T) 4.3 (on 98). Between like-charged cases that differ only in the ion or the ligand, the 1583 changes were off by 91% of their measured mean size, and 87% of the 1256 of a power of ten or more had the right sign. Within one oxidation state, the 564 changes were off by 118% of their measured mean size, and 85% of the 363 of a power of ten or more had the right sign. The check of ωB97M-V, whose marks were 2 powers of ten, 50% and 85%, was missed. For the 27 with this case's charges, the mean error was −3.1, with a standard deviation of 2.6. Too few have this ion or this ligand to give an error for those.", "pKa": {"ωB97M-V": 5.2, "PBE0-D3(BJ)": 6.5, "r²SCAN-D4": 6.4, "LC-ωPBE-D3(BJ)": 6.9, "CCSD(T)": 6.4}, "agreement": "The 5 methods agree in sign, and span 1.7, or 33% of ωB97M-V's value. They share the structures and the model of the water, whose errors aren't in that spread.", "in_another_continuum": {"ωB97M-V in C-PCM": 3.0}}], "free_energy's_parts_kJ_per_mol": {"ωB97M-V energy in a vacuum": 650.3, "ωB97M-V SMD solvation": 580.9, "the protons' cited hydration": -1112.5, "B3LYP-D4 nuclear motion, with spin and symmetry": -89.1, "total with no outer waters": 29.6, "ωB97M-V change to the model with outer waters": 17.9, "total with 12 outer waters": 47.5}, "species": [{"species": "[Y(NO₃)(H₂O)₇]²⁺", "spin": "singlet", "coordination_number": 9, "shape": "capped square antiprismatic", "bonds_to_the_centre": [{"donor": "O of NO₃", "B3LYP-D4_lengths_Å": [2.469, 2.564], "ωB97M-V_bond_orders": [0.28, 0.23]}, {"donor": "H₂O", "B3LYP-D4_lengths_Å": [2.393, 2.411, 2.412, 2.425, 2.428, 2.435, 2.447], "ωB97M-V_bond_orders": [0.32, 0.31, 0.31, 0.3, 0.3, 0.3, 0.28]}], "ωB97M-V_charges_e": {"Y": 1.45, "NO₃": -0.68, "H₂O, on average": 0.18}, "most_positive_proton": {"on": "O", "ωB97M-V_charge_e": 0.435, "B3LYP-D4_bond_length_Å": 0.971}, "ωB97M-V_levels_eV": {"highest filled": -10.902, "lowest empty": 0.31}, "ωB97M-V_dipole_D": 25.01, "ωB97M-V_SMD_solvation_energy_kJ_per_mol": -1025.5, "CCSD_T1_diagnostic": 0.0135, "B3LYP-D4_zero_point_energy_kJ_per_mol": 486.6, "symmetry_number": 1, "searched": {"relaxations by the learned potential": 176, "constitutions ranked by DFT": 15, "forms that DFT began to relax": 9}, "other_forms": [{"form": "[Y(NO₃)(H₂O)₆]²⁺", "spin": "singlet", "shape": "square antiprismatic", "donors": {"O of NO₃": 2, "H₂O": 6}, "free_energy_above_it_with_no_outer_waters_kJ_per_mol": {"ωB97M-V": -0.5, "PBE0-D3(BJ)": -6.9, "r²SCAN-D4": 0.4, "LC-ωPBE-D3(BJ)": -7.4}}], "B3LYP-D4_harmonic_wavenumbers_cm⁻¹": "62i 39 59 66 70 98 100 110 122 125 126 129 133 142 145 154 157 176 180 187 192 206 217 231 240 245 248 259 270 282 290 300 306 321 326 345 346 381 472 482 490 494 502 514 607 726 766 832 1104 1332 1507 1560 1562 1569 1571 1572 1575 1596 3750 3752 3754 3756 3758 3759 3760 3829 3830 3832 3834 3836 3838 3840", "B3LYP-D4_atoms_Å": "Y 0.000 0.000 0.000; O -1.101 -2.077 1.023; N -2.252 -1.564 1.077; O -2.340 -0.355 0.704; O -3.230 -2.191 1.462; O -0.604 2.118 0.982; O -1.410 1.206 -1.576; O 2.063 1.153 0.637; O -0.861 -1.530 -1.678; O 0.334 -0.169 2.396; O 1.280 0.482 -1.987; O 1.641 -1.742 0.033; H 2.900 0.745 0.363; H -0.396 -2.373 -1.792; H 0.301 -1.051 2.800; H 2.497 -1.578 -0.393; H 2.249 0.491 -1.939; H -0.750 2.880 0.399; H -2.282 1.489 -1.257; H 2.135 2.089 0.392; H -0.997 -1.175 -2.570; H -0.093 2.453 1.736; H -1.028 1.981 -2.017; H 1.057 0.014 -2.807; H 1.847 -2.141 0.894; H 1.174 0.226 2.680", "forms_compared_with_outer_waters": {"about": "Each is from its own search, and as DFT left it. Their free energies are by ωB97M-V and the learned potential's vibrations, and are unsure by about 10 kJ/mol. ", "forms": [{"form": "[Y(NO₃)(H₂O)₇]²⁺", "spin": "singlet", "shape": "dodecahedral", "donors": {"O of NO₃": 1, "H₂O": 7}, "free_energy_kJ_per_mol": 0}, {"form": "[Y(NO₃)(H₂O)₆]²⁺", "spin": "singlet", "shape": "dodecahedral", "donors": {"O of NO₃": 2, "H₂O": 6}, "free_energy_kJ_per_mol": 20}]}, "its_clusters_with_outer_waters": [{"its_form_in_this_cluster": {"form": "[Y(NO₃)(H₂O)₇]²⁺", "spin": "singlet", "shape": "dodecahedral", "donors": {"O of NO₃": 1, "H₂O": 7}}, "hydrogen_bonds_given_to_the_outer_waters": 14, "hydrogen_bonds_taken_from_them": 4, "ωB97M-V_charge_on_them_e": 0.71, "B3LYP-D4_bonds_to_the_centre_Å": {"O of NO₃": [2.428], "H₂O": [2.362, 2.372, 2.376, 2.394, 2.442, 2.452, 2.453]}, "ωB97M-V_chemical_potential_less_that_with_no_outer_waters_kJ_per_mol": -26.0}], "the_first_cluster's_B3LYP-D4_atoms_Å": "Y 0.000 0.000 0.000; O -1.875 -3.322 0.781; N -2.473 -2.294 0.425; O -2.007 -1.158 0.727; O -3.539 -2.364 -0.211; O -0.475 2.140 0.919; O -1.767 0.991 -1.363; O 2.130 0.910 0.510; O -0.515 -1.730 -1.661; O 0.013 -0.216 2.384; O 1.077 0.733 -2.076; O 1.336 -1.892 0.460; H 2.965 0.424 0.338; H 0.272 -2.276 -1.885; H -0.121 -1.142 2.707; H 1.707 -2.407 -0.291; H 1.950 0.277 -2.203; H -0.743 2.852 0.295; H -2.715 0.752 -1.175; H 2.348 1.862 0.391; H -0.792 -1.333 -2.512; H 0.146 2.541 1.572; H -1.726 1.975 -1.399; H 0.535 0.506 -2.863; H 2.026 -1.822 1.161; H 0.790 0.132 2.880; O 2.731 3.592 0.206; H 3.670 3.781 0.062; H 2.289 3.691 -0.674; O -0.990 0.013 -3.774; H -1.511 0.499 -3.095; H -1.417 0.166 -4.630; O 1.444 3.219 2.587; H 1.251 4.000 3.127; H 1.979 3.536 1.822; O -1.215 3.669 -1.210; H -1.720 4.486 -1.339; H -0.339 3.788 -1.652; O 3.241 -1.475 2.401; H 3.501 -2.140 3.056; H 2.956 -0.681 2.909; O 2.232 0.810 3.675; H 2.175 0.855 4.641; H 2.061 1.727 3.350; O 1.330 3.468 -2.120; H 1.673 3.787 -2.969; H 1.297 2.480 -2.189; O 4.493 -0.536 0.178; H 4.232 -0.983 1.019; H 5.290 -0.023 0.381; O 1.939 -2.945 -1.970; H 2.564 -2.242 -2.269; H 2.293 -3.794 -2.272; O -4.314 0.247 -0.905; H -4.149 -0.694 -0.676; H -4.847 0.224 -1.714; O 3.391 -0.676 -2.331; H 4.038 -0.474 -3.024; H 3.881 -0.636 -1.476; O -0.427 -2.800 3.163; H 0.410 -3.288 3.182; H -0.862 -3.079 2.330"}, {"species": "[Y(NO₃)(OH)(H₂O)₅]⁺", "spin": "singlet", "coordination_number": 8, "shape": "distorted dodecahedral", "bonds_to_the_centre": [{"donor": "O of NO₃", "B3LYP-D4_lengths_Å": [2.506, 2.574], "ωB97M-V_bond_orders": [0.24, 0.22]}, {"donor": "OH", "B3LYP-D4_lengths_Å": [2.139], "ωB97M-V_bond_orders": [0.73]}, {"donor": "H₂O", "B3LYP-D4_lengths_Å": [2.414, 2.416, 2.428, 2.43, 2.431], "ωB97M-V_bond_orders": [0.31, 0.31, 0.3, 0.3, 0.29]}], "ωB97M-V_charges_e": {"Y": 1.42, "NO₃": -0.7, "H₂O, on average": 0.17, "OH": -0.57}, "most_positive_proton": {"on": "O", "ωB97M-V_charge_e": 0.434, "B3LYP-D4_bond_length_Å": 0.97}, "ωB97M-V_levels_eV": {"highest filled": -10.539, "lowest empty": 0.436}, "ωB97M-V_dipole_D": 8.96, "ωB97M-V_SMD_solvation_energy_kJ_per_mol": -413.8, "CCSD_T1_diagnostic": 0.014, "B3LYP-D4_zero_point_energy_kJ_per_mol": 384.8, "symmetry_number": 1, "searched": {"relaxations by the learned potential": 176, "constitutions ranked by DFT": 17, "forms that DFT began to relax": 9}, "other_forms": [{"form": "[Y(NO₃)(OH)(H₂O)₆]⁺", "spin": "singlet", "shape": "dodecahedral", "donors": {"O of NO₃": 1, "H₂O": 6, "OH": 1}, "free_energy_above_it_with_no_outer_waters_kJ_per_mol": {"ωB97M-V": 12.2, "PBE0-D3(BJ)": 12.5, "r²SCAN-D4": 10.2, "LC-ωPBE-D3(BJ)": 15.4}}, {"form": "[Y(NO₃)(OH)(H₂O)₄]⁺", "spin": "singlet", "shape": "pentagonal bipyramidal", "donors": {"O of NO₃": 2, "H₂O": 4, "OH": 1}, "free_energy_above_it_with_no_outer_waters_kJ_per_mol": {"ωB97M-V": 3.4, "PBE0-D3(BJ)": -1.6, "r²SCAN-D4": 4.8, "LC-ωPBE-D3(BJ)": -2.6}}], "B3LYP-D4_harmonic_wavenumbers_cm⁻¹": "29i 34 51 62 68 82 85 108 116 118 122 130 135 139 140 154 162 164 171 185 191 243 248 270 276 285 296 298 310 318 330 344 454 463 464 466 476 484 726 762 832 1102 1326 1493 1567 1567 1568 1573 1578 3753 3754 3755 3756 3757 3830 3830 3832 3834 3834 3836", "B3LYP-D4_atoms_Å": "Y 0.000 0.000 0.000; O -1.761 3.663 1.025; N -1.270 2.585 0.713; O -1.983 1.592 0.398; O -0.015 2.409 0.691; O -0.819 0.608 -2.190; O 1.956 0.256 1.422; O 1.798 0.951 -1.330; O -2.033 -1.295 -0.290; O 0.835 -1.921 -0.432; O -0.727 -0.431 2.261; H -1.723 0.326 -2.403; H -0.283 0.383 -2.967; H 1.924 0.967 2.082; H 2.238 -0.537 1.906; H 2.601 1.119 -0.811; H 1.622 1.775 -1.812; H -2.841 -0.965 0.134; H -1.976 -2.233 -0.047; H 1.776 -2.097 -0.566; H -0.091 -0.845 2.866; H -1.560 -0.915 2.378", "forms_compared_with_outer_waters": {"about": "Each is from its own search, and as DFT left it. Their free energies are by ωB97M-V and the learned potential's vibrations, and are unsure by about 10 kJ/mol. ", "forms": [{"form": "[Y(NO₃)(OH)(H₂O)₅]⁺", "spin": "singlet", "shape": "dodecahedral", "donors": {"O of NO₃": 2, "H₂O": 5, "OH": 1}, "free_energy_kJ_per_mol": 0}, {"form": "[Y(NO₃)(OH)(H₂O)₆]⁺", "spin": "singlet", "shape": "dodecahedral", "donors": {"O of NO₃": 1, "H₂O": 6, "OH": 1}, "free_energy_kJ_per_mol": 0}, {"form": "[Y(NO₃)(OH)(H₂O)₇]⁺", "spin": "singlet", "shape": "capped square antiprismatic", "donors": {"O of NO₃": 1, "H₂O": 7, "OH": 1}, "free_energy_kJ_per_mol": 33}]}, "its_clusters_with_outer_waters": [{"hydrogen_bonds_given_to_the_outer_waters": 9, "hydrogen_bonds_taken_from_them": 5, "ωB97M-V_charge_on_them_e": 0.32, "B3LYP-D4_bonds_to_the_centre_Å": {"O of NO₃": [2.519, 2.607], "OH": [2.235], "H₂O": [2.363, 2.37, 2.405, 2.431, 2.44]}, "ωB97M-V_chemical_potential_less_that_with_no_outer_waters_kJ_per_mol": -24.1}], "the_first_cluster's_B3LYP-D4_atoms_Å": "Y 0.000 0.000 0.000; O -1.241 4.015 -0.332; N -0.841 2.869 -0.183; O -0.231 2.250 -1.109; O -1.006 2.233 0.892; O -0.477 -0.690 -2.292; O 1.665 1.038 1.316; O 1.976 0.151 -1.362; O -2.358 -0.032 -0.238; O 0.518 -2.170 0.134; O -0.644 -0.591 2.269; H -0.739 0.064 -2.876; H -1.232 -1.318 -2.313; H 1.420 1.661 2.050; H 2.382 0.464 1.677; H 2.860 -0.129 -0.995; H 1.855 -0.349 -2.184; H -3.003 0.056 0.505; H -2.681 -0.779 -0.793; H 1.058 -2.521 -0.588; H 0.077 -1.168 2.613; H -1.457 -1.162 2.341; O -1.680 -3.594 0.335; H -1.470 -4.539 0.360; H -0.796 -3.105 0.266; O -2.761 -2.249 2.454; H -2.458 -2.858 1.737; H -2.730 -2.750 3.303; O -3.179 2.428 2.743; H -2.511 2.580 2.047; H -3.598 1.580 2.476; O -2.704 -3.530 4.891; H -2.141 -3.046 5.516; H -2.324 -4.422 4.866; O -4.136 -0.023 1.839; H -5.057 -0.184 1.586; H -3.775 -0.891 2.149; O 1.018 2.744 3.317; H 1.703 2.794 4.000; H 0.250 2.287 3.750; O 4.351 -0.571 -0.329; H 4.156 -0.706 0.629; H 4.649 -1.435 -0.654; O -1.197 1.570 -3.660; H -0.632 1.841 -4.400; H -0.896 2.106 -2.901; O 1.448 -2.389 2.552; H 1.153 -2.448 1.585; H 1.391 -3.281 2.924; O -2.697 -2.263 -1.782; H -2.436 -2.915 -1.084; H -3.435 -2.649 -2.276; O -1.106 1.321 4.258; H -0.932 0.598 3.615; H -1.890 1.774 3.869; O 3.530 -0.734 2.267; H 4.040 -0.557 3.071; H 2.866 -1.437 2.493"}], "run_times": ["a search by a learned potential (OrbMol-v2, with a cheap continuum), with single points and forces by B3LYP-D4 in C-PCM water in PySCF, 2 runs (28 to 29 atoms): 990 to 1,011 s each on 8 vCPUs (AMD EPYC).", "relaxation of the likeliest forms by B3LYP-D4 in C-PCM water, in PySCF, 2 runs (28 to 29 atoms): 1,540 to 3,112 s each on 16 vCPUs (AMD EPYC).", "a search by a learned potential (OrbMol-v2, with a cheap continuum), with single points by B3LYP-D4 in C-PCM water in PySCF (3 atoms): 18 s on 8 vCPUs (AMD EPYC).", "relaxation of the likeliest forms by B3LYP-D4 in C-PCM water, in PySCF (3 atoms): 17 s on 4 vCPUs (AMD EPYC).", "vibrations by B3LYP-D4 in C-PCM water, in PySCF (3 atoms): 5 s on 4 vCPUs (AMD EPYC).", "def2-TZVPD single points in PySCF, in four functionals in SMD water, and in ωB97M-V also in C-PCM and a vacuum, 8 runs (3 to 26 atoms): 11 to 1,274 s each on 4 vCPUs (AMD EPYC).", "vibrations by B3LYP-D4 in C-PCM water, in PySCF, 5 runs (19 to 26 atoms): 379 to 875 s each on 16 vCPUs (AMD EPYC, Intel Xeon).", "a search of outer waters by a learned potential (OrbMol-v2, with a cheap continuum), 5 runs (58 to 64 atoms): 790 to 1,618 s each on 32 vCPUs (AMD EPYC, Intel Xeon).", "relaxation with outer waters by B3LYP-D4 in C-PCM water, in PySCF, 3 runs (61 to 64 atoms): 1,107 to 3,863 s each on 32 vCPUs (AMD EPYC, Intel Xeon).", "def2-TZVPD single points in PySCF, in three functionals in SMD water, 5 runs (58 to 64 atoms): 1,019 to 1,355 s each on 32 vCPUs (AMD EPYC, Intel Xeon).", "relaxation with outer waters by B3LYP-D4 in C-PCM water, in PySCF, 2 runs (58 to 59 atoms): 1,196 to 1,355 s each on 16 vCPUs (AMD EPYC, Intel Xeon).", "vibrations with outer waters by B3LYP-D4 in C-PCM water, in PySCF, 6 runs (58 to 62 atoms): 1,897 to 4,651 s each on 32 vCPUs (AMD EPYC, Intel Xeon).", "a search for forms with more bound waters by a learned potential (OrbMol-v2, with a cheap continuum), with single points by B3LYP-D4 in C-PCM water in PySCF (28 atoms): 238 s on 8 vCPUs (AMD EPYC)."]}